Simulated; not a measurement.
{"formula": "K2MgCrF6", "space_group": "I4/mmm", "property": "effective masses", "method": {"name": "r²SCAN+U without spin–orbit coupling or phonons, as the bare bands' conductivity masses, averaged over each edge's carriers at 300 K", "program": "The DFT code and BoltzTraP2 26.3.1"}, "notes": ["A carrier's mass is the harmonic mean over directions.", "The distance to the next band is the least at one k-point, among the states within 0.1 eV of the edge.", "A density-of-states mass is that of one band with both spins which would hold as many carriers.", "The moments are held in their order, which a real crystal may have lost at 300 K. Another order, even of nearly the same energy, can halve or double a heavy mass.", "Values are capped at 50 mₑ. A heavier mass is only rough, and the interpolation's noise can make it far too light.", "These masses can depend strongly on the U, and with the same U two codes differed by a quarter in one of our tests. Real carriers in such a crystal may hop as small polarons, which are left out.", "Coordinates of k are in the reciprocal axes of the conventional cell.", "The remaining notes are on the crystal's structure and ground state.", "In our tests on five chlorides and bromides, the gap in r²SCAN with a U was up to 1.5 eV too narrow. We have tested no fluoride, whose gap may be several eV too narrow.", "r²SCAN+U can choose the wrong magnetic order, or give one to a crystal that really has none."], "caution": "Some of these results are doubtful; see the notes after them.", "structure": {"cell": {"a": 5.625, "c": 8.617}, "sites": [["K", "4d", 0, 0.5, 0.25], ["Mg", "2a", 0, 0, 0], ["Cr", "2b", 0, 0, 0.5], ["F", "4e", 0, 0, 0.2271], ["F", "8h", 0.2501, 0.2501, 0]], "relaxed_in": "r²SCAN+U (U = 1 eV on Cr)", "starting_structure": "a calculated one from the Alexandria database"}, "values": {"electron_mass_mₑ": 4.4, "electron_masses_by_direction_mₑ": {"in the ab plane": 3.0, "along c": "over 50"}, "electron_density_of_states_mass_mₑ": 5.0, "effective_density_of_conduction_states_at_300_K_per_cm3": 2.8e+20, "conduction_bottom_at": "zone-boundary point k = (0.5, 0.5, 0.5)", "distance_to_the_next_conduction_band_of_its_spin_eV": 2.25, "distance_to_the_conduction_bottom_of_the_other_spin_eV": 0.9, "hole_mass_mₑ": 22, "hole_masses_by_direction_mₑ": {"in the ab plane": 37, "along c": 12}, "hole_density_of_states_mass_mₑ": 16, "effective_density_of_valence_states_at_300_K_per_cm3": 1.5e+21, "valence_top_at": "Γ", "distance_to_the_next_valence_band_of_its_spin_eV": 1.02, "distance_to_the_valence_top_of_the_other_spin_eV": "over 3"}, "ground_state": {"method": "r²SCAN+U", "program": "dft", "energy_above_hull_meV_per_atom": 34, "magnetic_order": "ferromagnetic", "kind_of_order_is_decided_in_this_method": false}, "notes_on_the_results": {"notes": ["Electrons, whose edge lies at the zone-boundary point k = (0.5, 0.5, 0.5): 2.98 mₑ in the ab plane and 230 along c, with a harmonic mean of 4.44. Their density-of-states mass, that of one band with both spins which would hold as many carriers as all their valleys do, is 5.01 mₑ. At the edge's own wavevector, the next band of its spin lies 3.69 eV higher. Among the states within 0.1 eV of the edge, that vertical distance falls to about 2.25 eV. The other spin's edge lies about 0.90 eV higher.", "Holes, whose edge lies at Γ: 37.2 mₑ in the ab plane and 12.5 along c, with a harmonic mean of 22.5. Their density-of-states mass, that of one band with both spins which would hold as many carriers as all their valleys do, is 15.6 mₑ. At the edge's own wavevector, the next band of its spin lies 1.24 eV lower. Among the states within 0.1 eV of the edge, that vertical distance falls to about 1.02 eV. The other spin's edge lies about 4.69 eV lower.", "The gap of these bands, 2.22 eV, is well under HSE06's, 4.26, but HSE06 can overstate the gaps of such compounds, so either may be the nearer.", "The remaining notes are on the crystal's structure and ground state.", "The lowest calculated mixture of competing phases rests on the fitted energy of Cr, with which that metal's compounds are usually off by 0.1 eV for each of its atoms, and seldom by over 0.3. Alloys and other metal-rich compounds of Cr are left out in r²SCAN+U, and one of them might lower the mixture.", "The magnetic order is undecided, since the lowest states are too close to rank with confidence.", "The gap depends on the order: in r²SCAN+U and on the same k-points, another state, with opposed spins and no net moment, has a gap that is 0.16 eV wider."], "on_the_method": {"known_error": "We have no test on magnets or on bands as narrow as its electrons' and holes', whose masses depend strongly on the functional and the U, and whose real carriers often hop as small polarons."}}, "run_times": {"this_property": ["r²SCAN+U single point with band energies, 4 runs (10 atoms, 432 k-points, spin-polarised): from 16 s (bands at 50 k-points) to 30 s (bands at 320 k-points) on 16 vCPUs (Intel Xeon), summing to 82 s.", "BoltzTraP2, band interpolation and Boltzmann transport (10 atoms, 2 bands, 208 irreducible k-points): 4 s on 4 vCPUs (AMD EPYC).", "Together these used 22 vCPU-minutes."]}}